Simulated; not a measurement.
{"formula": "Ca4MgAl2", "space_group": "R-3m", "property": "relaxed structure and formation energy", "method": {"name": "r²SCAN", "program": "dft", "known_error": "On alloys and other crystals with few anions or none in our tests, it missed measured formation enthalpies by 0.05 eV per atom and volumes by 1.5% on average. Its competing phases and elements may have used any of our builds. Put on one zero, their energies agreed within 0.13 meV per atom in nine of ten, but about one magnetic run in fifty ended in another state."}, "notes": ["A learned potential took the relaxation's first steps, and DFT finished it. No distortion of lower symmetry was looked for, except any that an order of spins or orbitals brings, so the crystal may be unstable against one.", "The hull is built from a list of measured and predicted phases of these elements, in the same method. Most of those were relaxed by a learned potential and then loosely by DFT, which in a few left the potential's cell as it was.", "The states at the Fermi level are averaged over about 0.1 eV.", "A label such as Ca1 counts that element's sites, in the structure's order.", "The formation energy is relative to fcc Ca, hcp Mg and fcc Al.", "Our list of phases has no other structure of this formula, so none was compared."], "values": {"formation_energy_eV_per_atom": -0.141, "energy_above_hull_meV_per_atom": 66, "cohesive_energy_eV_per_atom": 2.6, "band_gap_eV": 0.0, "states_at_fermi_level_per_eV_per_atom": 0.73, "unenhanced_sommerfeld_coefficient_mJ_per_K2_per_mol_of_atoms": 1.72, "density_g_per_cm3": 1.86, "volume_Å3_per_atom": 30.43, "magnetic_order": "none", "dimensions_of_bonding": 3, "is_polar": false, "nearest_neighbours_Å": {"Ca–Al": 3.17, "Ca–Mg": 3.32}, "neighbours": {"Ca1": "4 Al (1 at 3.31 and 3 at 3.36 Å), 1 Mg at 3.35 Å and 6 Ca (3 at 3.65 and 3 at 3.73 Å)", "Ca2": "4 Al (3 at 3.17 and 1 at 3.24 Å), 3 Mg at 3.32 Å and 3 Ca at 3.73 Å", "Mg": "8 Ca (6 at 3.32 and 2 at 3.35 Å)", "Al": "8 Ca at 3.17 to 3.36 Å"}, "shortest_distances_of_other_pairs_Å": {"Mg–Al": 3.67}, "lowest_mixture_of_other_formulas": [{"formula": "Ca8Al3", "space_group": "P-1", "share_of_atoms": 0.533, "formation_energy_eV_per_atom": -0.185, "structure_is_from": "the Materials Project"}, {"formula": "Ca4Al5", "space_group": "P6_3/mmc", "share_of_atoms": 0.253, "formation_energy_eV_per_atom": -0.315, "structure_is_by_analogy": true}, {"formula": "CaMg2", "space_group": "P6_3/mmc", "share_of_atoms": 0.214, "formation_energy_eV_per_atom": -0.131, "structure_is_from": "the Materials Project"}], "energy_above_that_mixture_meV_per_atom": 66}, "structure": {"cell": {"a": 5.33, "c": 25.974}, "sites": [["Ca", "6c", 0, 0, 0.1289], ["Ca", "6c", 0, 0, 0.3812], ["Mg", "3a", 0, 0, 0], ["Al", "6c", 0, 0, 0.2564]], "relaxed_in": "r²SCAN", "before_relaxation": {"source": "a calculated one from the Alexandria database", "space_group": "R-3m", "cell": {"a": 5.333, "c": 25.9}, "sites": [["Ca", "6c", 0, 0, 0.1292], ["Ca", "6c", 0, 0, 0.382], ["Mg", "3a", 0, 0, 0], ["Al", "6c", 0, 0, 0.2567]]}}, "notes_on_the_results": {"notes": ["No lower state came from starting with parallel or opposed spins. The first, coarse run had moments, which died in the relaxation."]}, "run_times": {"relaxation_and_ground_state": ["The learned potential PET-MAD, first guess at the structure, which DFT may not use (7 atoms): 11 s on 4 vCPUs (AMD EPYC).", "r²SCAN single point, 9 runs: from 5 s (7 atoms, 200 k-points, light settings) to 18 s (14 atoms, 98 k-points, spin-polarised, light settings) on 4 vCPUs, summing to 1.9 min.", "r²SCAN single point, 2 runs (14 atoms, 100 k-points, spin-polarised, light settings): 9 to 10 s each on 16 vCPUs (AMD EPYC).", "r²SCAN relaxation, 2 runs (7 atoms, 196 k-points, spin-polarised, 4 steps): 11 to 19 s each on 16 vCPUs.", "r²SCAN single point with band energies (7 atoms, 242 k-points, bands at 150 k-points): 8 s on 16 vCPUs (AMD EPYC).", "Together these used 23 vCPU-minutes."]}}